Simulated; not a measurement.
{"formula": "Mn6Ga2CN", "space_group": "Fm-3m", "property": "optical response and colour of a metal", "method": {"name": "r²SCAN", "program": "dft", "known_error": "In our tests on 21 metals, its reflectance near 633 nm missed the measured one by 4 percentage points in the median, but by 19 to 28 in copper, TiN and AuAl₂, and in an earlier test by 38 in VN."}, "notes": ["The spectrum is that of independent particles, without local fields or spin–orbit coupling. The free electrons' damping isn't calculated, but taken as 0.1 eV. The transitions between bands are smeared by 0.1 eV, and their lifetimes, which would smooth peaks and dips, are left out.", "A reflectance is a flat surface's at normal incidence, and the colour is that of its mirror reflection in daylight. They and ε are means over polarisations. The film is free-standing and has that mean ε, and the sunlight is AM1.5G. The sphere is far smaller than the wavelength, and a value for a range is a mean over photon energy. The dip is the lowest clear local minimum from 390 to 750 nm, and its place is only rough.", "These are the figures of the magnetic order that is given, and can change much with that order. The plasma energy and colour can be far off if the moments are false. Its magnetic order, with its orbitals, has less symmetry than the structure, and so adds to any difference between polarisations. Domains, or warmth, would average that part out.", "The lowest plasmon is taken as the first energy at which ε₁ rises through zero with an ε₂ under 2, or under 5 if that zero is sharp. The strongest peak of energy loss can lie far higher. Over 8 eV ε₁ often grazes zero, so the plasmon can be many eV wide, and another zero could have counted. Its energy hasn't been tested against measurement.", "The remaining notes are on the crystal's structure and ground state.", "r²SCAN can give a metal moments that are too large, or that the real one lacks, and can choose the wrong order."], "caution": "The crystal's structure or ground state is in some doubt; see the notes after the results.", "values": {"unscreened_plasma_energy_of_free_electrons_eV": 1.72, "lowest_plasmon_eV": 15.52, "interband_onset_eV": null, "reflectance_percent": {"450 nm": 48, "550 nm": 53, "633 nm": 51, "650 nm": 50}, "permittivity_at_633_nm": {"ε1": 8.3, "ε2": 22}, "dip_in_reflectance": {"wavelength_nm": 720, "reflectance_percent": 49}, "interband_ε2": {"0.5 eV": 40, "0.75 eV": 35, "1 eV": 29, "1.25 eV": 27, "1.5 eV": 23, "2 eV": 22, "3 eV": 15, "5 eV": 10}, "colour_CIELAB": {"L*": 77, "a*": -3, "b*": 3, "C*": 4}, "sunlight_absorbed_by_an_opaque_piece_percent": 47, "daylight_through_a_10_nm_film_percent": 20, "width_of_hyperbolic_range_eV": null, "absorption_of_a_small_sphere_in_water_um2_per_um3": {"400 to 700 nm": 13, "700 to 1350 nm": 4.7}, "mean_interband_ε2_from_800_to_2500_nm": 30}, "structure": {"cell": {"a": 7.911}, "sites": [["Mn", "24e", 0.2487, 0, 0], ["Ga", "8c", 0.25, 0.25, 0.25], ["C", "4a", 0, 0, 0], ["N", "4b", 0.5, 0.5, 0.5]], "relaxed_in": "r²SCAN", "starting_structure": "a calculated one from the Alexandria database"}, "ground_state": {"method": "r²SCAN", "program": "dft", "energy_above_hull_meV_per_atom": 0, "magnetic_order": "antiferromagnetic"}, "notes_on_the_results": {"notes": ["The mean ε₁ first rises through zero at 0.19 eV, but with an ε₂ of 94 that is too damped to count as a plasmon. The lowest zero that is sharp, or has little loss, is the plasmon at 15.52 eV.", "The mean ε₂ of the transitions between bands is already over 1 at 0.3 eV, the lowest energy that is looked at, so no onset is given. A clear window, in which it stays under 1 just above the plasmon, is looked for only where the plasmon lies under 5 eV.", "At 633 nm, depending on the polarisation, the reflectance runs from 48 to 52%, a contrast of 4 points.", "The absorption of a small sphere of it in water has no strong, clear peak between 0.5 and 5 eV, but rises to 48 μm² per μm³ by 5 eV. The sphere's plasmon needs ε₁ near −3.5 and a small ε₂.", "From 2.85 eV to 3.30 eV, ε₁ is negative for one polarisation and positive for another, and that is the widest of several such stretches. But to count as hyperbolic it has to be larger in size than ε₂ in both, and no such range is 0.05 eV wide. Within that stretch it comes nearest at 3.12 eV, where ε is −1.1 + 14i along c and 0.69 + 14i along b.", "The order of its spins splits polarisations that the structure makes alike, so its contrast between polarisations and any hyperbolic range may owe something to that order, and aren't given as values.", "The remaining notes are on the crystal's structure and ground state.", "In its magnetic order, a distortion strains the crystal by up to 0.8%, which is averaged out in the structure that is given."]}, "run_times": {"this_property": ["r²SCAN single point with independent-particle optics (20 atoms, 392 k-points, 196-point k-mesh for the optics, 265 bands, k·p interpolation between the k-points, spin-polarised): 99 s on 16 vCPUs (AMD EPYC)."]}}